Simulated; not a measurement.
{"formula": "NaCoZrSe3", "space_group": "P2_1/m", "property": "band gap", "method": {"name": "HSE06, without phonons or spin–orbit coupling", "program": "dft", "known_error": "In our tests on 44 magnetic insulators of 3d metals, HSE06 missed the measured gap, mostly an edge of absorption, by 0.7 eV on average, and was usually too wide."}, "notes": ["HSE06's band edges were sought on its k-mesh, at points where the ground state's bands lie at or near their edges, and where its own levels pointed to a narrower gap. So a place that symmetry doesn't fix is usually taken from those bands, and is only rough.", "HSE06 can open a false gap in a magnetic chalcogenide, pnictide or intermetallic compound of V, Cr, Fe, Co or Ni that is really a metal, or make a real gap far too wide: in one of our tests three times the measured one.", "Coordinates of k are in the reciprocal axes of the conventional cell.", "The remaining notes are on the crystal's structure and ground state.", "r²SCAN's large moments can open a gap in a chalcogenide or pnictide of Fe, Co or Ni that is really a metal, as FeSe is, though a real gap may also be over twice as wide.", "r²SCAN can choose the wrong magnetic order, or give one to a crystal that really has none.", "r²SCAN puts the magnetic metals Cr, Fe and Co too low in energy beside many of their compounds, so this crystal's energy above the hull may be too high."], "caution": "The crystal's structure or ground state is in some doubt; see the notes after the results.", "structure": {"cell": {"a": 7.98, "b": 3.797, "c": 9.428, "beta": 108.05}, "sites": [["Na", "2e", 0.2323, 0.25, 0.2624], ["Co", "2e", 0.0805, 0.25, 0.5993], ["Zr", "2e", 0.6929, 0.25, 0.1731], ["Se", "2e", 0.0822, 0.25, 0.8546], ["Se", "2e", 0.5625, 0.25, 0.8586], ["Se", "2e", 0.7583, 0.25, 0.4657]], "relaxed_in": "r²SCAN", "starting_structure": "a calculated one from the Alexandria database"}, "values": {"band_gap_eV": 0.89, "gap_type": "indirect", "valence_top_at": "near k = (0.48, 0.08, −0.49)", "conduction_bottom_at": "zone-boundary point k = (0, 0, 0.5)", "least_direct_gap_eV": 1.12, "least_direct_gap_at": "Γ"}, "ground_state": {"method": "r²SCAN", "program": "dft", "energy_above_hull_meV_per_atom": 16, "band_gap_eV": 0.47, "magnetic_order": "antiferromagnetic"}, "notes_on_the_results": {"notes": ["The remaining notes are on the crystal's structure and ground state.", "Against the structure on which the magnetic orders were first compared, the lowest one's relaxation strains the crystal by up to 1.5% and shifts atoms by up to 0.11 Å."]}, "run_times": {"this_property": ["HSE06 single point with band energies, 2 runs (12 atoms, 30 k-points, bands at 6 k-points, spin-polarised): 1.9 to 2.0 min each on 16 vCPUs (Intel Xeon).", "PBEsol+U single point, 2 runs (12 atoms, 12 k-points, spin-polarised): 17 to 22 s each on 4 vCPUs (Intel Xeon).", "PBEsol+U search for the lowest filling of the orbitals (12 atoms, 12 k-points, spin-polarised, light settings): 98 s on 4 vCPUs (Intel Xeon).", "Together these used 72 vCPU-minutes."]}}